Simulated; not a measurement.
{"material": "amorphous Si₄₀La₃₃Sc₂₇ oxynitride with 22% N", "family": "silicate, aluminate and oxynitride glasses", "design": {"Al": 0, "Mg": 0, "Sr": 0, "La": 33, "Y": 0, "Sc": 27, "Ta": 0, "Ti": 0, "nitrogen": 22}, "nominal_atomic_percent": {"Si": 15.8, "La": 13.04, "Sc": 10.66, "O": 47.19, "N": 13.31}, "method": "A learned potential (a NEP fitted to r²SCAN) cooled 16 melts of about 400 atoms from 3720 K at 7 K/ps in LAMMPS. Anions were kept from pairing in the melts, and any percentage of N in the name is of the anions. The densities and neighbours are the potential's, at 300 K, over the 16 that stayed amorphous. The mean coordination counts the anions around a cation, which lie within 3.2 Å of La, 2.75 Å of Sc and 2.1 Å of Si, or 0.1 Å more for nitrogen. The neighbours are counted in the same way. The rest are means over small cells, which the potential quenched faster. r²SCAN in the DFT code relaxed the atoms without spin, in a cell whose volume the potential had set, and HSE06 was run on the result. A gap lies between a cell's highest filled and lowest empty levels at Γ, so tail and defect states count. The formation energy is from the elements' crystals and O₂ and N₂ molecules, with no correction. The quench is many orders of magnitude faster than any real melt's, and the glass has no hydrogen or pores, so a deposited film may be denser or lighter. This composition may crystallise, unmix or lose nitrogen when it is really melted.", "check_against_measurements": {"summary": "This method's density was compared with 56 measurements on bulk silicate, aluminate and oxynitride glasses, of which 23 were new after the potential's last refit. It was 4% low on average and 11% low at worst, in the only glass with Ta, and a change between two glasses was off by 3.7% (root mean square). Only one glass had Ti, and every one with nitrogen also had Mg, Sr, Sc, Y or La. The number density is the same quantity over the known mean mass, so it has the same errors. No deposited film was compared, and nor was any gap, formation energy or coordination number.", "properties": {"density": {"bar": "met", "least_change_taken_as_resolved": "8%"}, "number density": {"bar": "met", "least_change_taken_as_resolved": "8%"}}}, "density_g_per_cm3": {"mean": 4.423, "standard_error": 0.009}, "atoms_per_nm3": {"mean": 72.456, "standard_error": 0.14}, "mean_coordination": {"mean": 5.578, "standard_error": 0.012}, "formation_energy_ev_per_atom": {"mean": -2.976, "standard_error": 0.016}, "r2scan_gap_ev": {"mean": 3.479, "standard_error": 0.113}, "hse06_gap_ev": {"mean": 4.503, "standard_error": 0.111}, "each_glass_density_g_per_cm3": [4.384, 4.422, 4.382, 4.41, 4.461, 4.39, 4.386, 4.41, 4.424, 4.421, 4.432, 4.43, 4.385, 4.469, 4.507, 4.456], "neighbours": {"La": {"O": {"number": 6.104, "distance_angstrom": 2.583}, "N": {"number": 1.296, "distance_angstrom": 2.716}}, "Sc": {"O": {"number": 4.555, "distance_angstrom": 2.158}, "N": {"number": 1.127, "distance_angstrom": 2.246}}, "Si": {"O": {"number": 2.481, "distance_angstrom": 1.654}, "N": {"number": 1.523, "distance_angstrom": 1.714}}}, "small_cells": {"asked": 6, "relaxed": 6, "with_hse06": 6, "whose_relaxation_ended_early": 0, "with_crystalline_order": 0}, "run_times": ["a learned potential's quench at 7 K/ps in LAMMPS, 4 melts to a run, 4 runs (400 atoms): 3,316 to 3,660 s each on 4 vCPUs (AMD EPYC).", "a learned potential's quench of 6 small cells in LAMMPS (81 atoms): 197 s on 4 vCPUs (AMD EPYC).", "r²SCAN relaxation, 6 runs (76 to 81 atoms): 55 to 160 s each on 16 vCPUs (Intel Xeon).", "r²SCAN single point, 6 runs (76 to 81 atoms): 11 to 17 s each on 16 vCPUs (Intel Xeon).", "HSE06 single point, 6 runs (76 to 81 atoms): 14 to 54 s each on 16 vCPUs (AMD EPYC, Intel Xeon)."]}